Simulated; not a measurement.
{"film": "amorphous MgSiO₃", "gas": "HBr", "bond": "Si–O", "reaction": "Si–O + HBr → Si–Br + H–O", "method": "Plane-wave PAW DFT in VASP 6.6.1, at Γ, in fixed periodic cells with one molecule and no spin. The learned potential PET-MAD, with D3(BJ), proposed paths from each bond's roomiest sides, chose the bonds that DFT repeats, and chose the optimiser's steps. r²SCAN+rVV10 converged every minimum and saddle on its own forces at 400 eV, and relaxed down both sides of each saddle. Vibrations, and the energies that an outcome or a doubt quotes, are also at those settings. The other energies are single points at those structures, at 600 eV and with harder PAW datasets for most non-metals, in r²SCAN+rVV10, r²SCAN, rev-vdW-DF2 and PBE0-D3(BJ), of which the last three may prefer other structures. The top and the products were also tried as a triplet and with opposed spins, in r²SCAN+rVV10.", "cells": "The film is modelled by 5 periodic cells, with no surface, which were chosen from 8 for a low energy and a wide gap. They were quenched from the melt, with springs to keep hot anions from pairing: 5 by the learned potential NEP89, under 1 GPa, at a median of about 9 K/ps. The learned potential PET-MAD-S 1.6 then annealed each briefly and kept whichever of 210 or more local disturbances lowered it, and r²SCAN+rVV10 relaxed it to zero stress. This record uses 3 of them, with their atoms relaxed again in VASP.", "atoms_in_a_cell": {"Mg": 22, "O": 66, "Si": 22}, "check_against_measurements": "These reactions missed our check against the literature, which is thin, and covers only H₂O and H₂ at Si–O, Ge–O, Si–Si and Si–N. With zero-point energies, r²SCAN+rVV10's lowest energies of reaction were 0.5 to 1.6 eV under four measured enthalpies, in silica, a sodium silicate and amorphous silicon, with one sign right. That mean error of 1.1 eV, or 530% of their size, misses both our first mark of 35% and the looser 0.3 eV that replaced it. Looking afterwards, we found each measured value between our lowest and typical ones, so these quickly made cells' most strained bonds are probably weaker than those that such measurements see. Only two of three measured orders were right, as H₂ came out harder to free from silicon than from its nitride. Two barriers met their mark of 25% on average, which says little: H₂'s release from silicon was 36% too high, and SiO₂'s typical barrier for H₂O matched a value that a model only extrapolates from the growth of cracks.", "known_errors": "In 14 such reactions of small molecules, all four functionals put the top too low against CCSD(T), by 0.16 to 0.23 eV on average (12 to 18%). So their agreement doesn't bound the error, and a rate may be 10³ to 10⁴ times too high at 25 °C, though tunnelling would raise the true one. Their energies of reaction were 0.03 to 0.05 eV off (4 to 8%). At 26 bonds in films, none of them a sulphide or selenide, our second DFT code agreed in r²SCAN+rVV10 to about 0.01 eV (1 to 2%). So did a 2×2×2 mesh, but for In₂O₃ and silicon's Si–Si, where it was 0.05 to 0.08 eV higher (3 to 13%). The search can miss the molecule's lowest pose near a bond, which leaves a barrier too low. The rest is by the learned potential. In a cell twice as wide, tops moved by 0.05 eV on average (3%) and products by 0.08 eV (13%), mostly down. The choice of random bonds leaves a typical value unsure by about 0.2 eV (11% of a top, and 27% of an energy of reaction), and a lowest value depends on these cells' few most strained bonds. The search is less sure in a film with a metal. In three of six such cases, twice the effort found a top or products 0.3 to 0.4 eV lower (about half the lowest values' mean size). It moved medians by up to 0.4 eV (45% of their mean size) for H₂O, and by up to 1.9 eV (160%) for HBr in Al₂O₃, so a large molecule's typical values in a dense film mean little.", "definitions": "The molecule H–Y splits across one of the film's bonds M–X, to give M–Y and X–H. Here M is Si, X is O, and Y is the molecule's Br. In a silicate X may have no second Si, so that the reaction there cuts no bridge between two Si. Energies over the free gas include the strain of making room in a cell of fixed volume, which a surface would spare, and which can outweigh the bonds' own energies in a dense film or for a large molecule. The molecule reacts alone, inside the film. A second molecule, a surface, a charge or a radical can lower the barrier greatly. Other reactions, as where H goes to an atom that isn't bonded to M, weren't searched, and may be easier or end lower. These products too may lie lower once they have moved further apart. The top is the path's highest saddle, and the barrier counts from the lowest minimum found before it, which is usually the intact molecule near the bond or bound to M. Its way through the film to that minimum isn't included, and may be the slower step. The potential also proposed other forms of the molecule and of the products near the path's two ends, and the ways between those and the path weren't followed. The energy of reaction is that of the products' lowest form found. Where the film relaxed lower once the gas was taken away, energies count from that. Rates are for one bond, by harmonic transition-state theory, with no tunnelling or back reaction. Only the molecule, M, X and X's own H vibrate, none more softly than 60 cm⁻¹. A prefactor goes with the barrier as given, and so holds the zero-point term. The rate at 1 bar is the rate once there times the chance that a molecule is there, in equilibrium with an ideal gas, and free energies have each gas at 1 bar. The film needn't last at these temperatures.", "search": "The cells have 264 such bonds. The potential searched 24 at random, and 24 more whose tops or products were their cell's lowest in a quicker look at the rest. At the random ones it found products that didn't last at 7, the molecule splitting at another bond first at 7, the molecule falling apart once it was put there at 4, no path at 3 and a saddle at 3. Those counts aren't DFT's.", "summary_eV": {"the lowest top over the free gas": {"r²SCAN+rVV10": 1.06, "r²SCAN": 1.46, "rev-vdW-DF2": 1.21, "PBE0-D3(BJ)": 0.95, "note": "Of the 6 bonds studied, the molecule falls apart with no barrier once it's put there at 2 and splits at another bond first at 2. The lowest start with no barrier lies about 2.7 eV over the free gas, in r²SCAN+rVV10. By the potential, the molecule splits at another bond first at 7 of 24 random bonds, so it may have easier ways to react. The path's stretches weren't all joined by saddles' own descents, so it may have a further hump."}, "the barrier at the bond with the lowest top": {"r²SCAN+rVV10": 0.04, "r²SCAN": 0.04, "rev-vdW-DF2": 0.04, "PBE0-D3(BJ)": 0.04, "note": "Of the 6 bonds studied, the molecule falls apart with no barrier once it's put there at 2 and splits at another bond first at 2. By the potential, the molecule splits at another bond first at 7 of 24 random bonds, so it may have easier ways to react. The path's stretches weren't all joined by saddles' own descents, so it may have a further hump."}, "the lowest energy of reaction": {"r²SCAN+rVV10": 0.47, "r²SCAN": 0.85, "rev-vdW-DF2": 0.65, "PBE0-D3(BJ)": 0.31, "note": "M and X stay bonded."}, "a typical top over the free gas": {"note": "Of the 3 typical bonds studied, the molecule falls apart with no barrier once it's put there at 2 and splits at another bond first at 1."}, "a typical barrier": {"note": "Of the 3 typical bonds studied, the molecule falls apart with no barrier once it's put there at 2 and splits at another bond first at 1."}, "a typical energy of reaction": {"r²SCAN+rVV10": 1.37, "r²SCAN": 1.76, "rev-vdW-DF2": 1.57, "PBE0-D3(BJ)": 1.13, "note": "It's over 3 bonds. The potential found a path of this reaction's own at only 7 of 24 random bonds. M and X stay bonded at 1 of them. A doubt at one of them: With the gas taken from the path's start, the film relaxes to a form 0.11 eV over its first, so energies over the bare film may be too high by as much."}}, "methods_agree_on": {"the sign of the lowest energy of reaction": true, "the sign of a typical energy of reaction": true, "the order of the bonds' tops": true, "the order of their energies of reaction": true}, "bonds": [{"cell": 1, "atoms_M_and_X": [92, 62], "chosen_for": "being typical", "outcome": "Once put beside the bond, the molecule falls apart with no barrier. It was let go from a structure that the potential had relaxed with the molecule held together, which is no minimum, and which r²SCAN+rVV10 at 400 eV puts about 2.7 eV over the free gas. M and X stay bonded in the products.", "over_the_free_gas_and_the_bare_film_eV": {"products": {"r²SCAN+rVV10": 1.45, "r²SCAN": 1.86, "rev-vdW-DF2": 1.64, "PBE0-D3(BJ)": 1.22}}, "r²SCAN+rVV10": {"zero-point_energies_to_add_eV": {"products": 0.15}, "bare_film": {"M's_neighbours_Å": "O 1.62, O 1.64, O 1.66, O 1.67", "X's_neighbours_Å": "Si 1.62, Mg 1.98, Mg 2.01", "angles_at_X_from_M_degrees": [100, 141], "distances_Å": {"M–X": 1.62}, "Bader_charges": {"M": 3.21, "X": -1.63}, "gap_at_Γ_eV": {"r²SCAN+rVV10": 4.46, "PBE0-D3(BJ)": 6.43}}, "products": {"distances_Å": {"M–X": 1.73, "M–Y": 2.88, "Y–H": 2.57, "X–H": 0.97}, "Bader_charges": {"M": 3.18, "X": -1.51, "Y": -0.77, "H": 0.63}, "Y's_neighbours_Å": "Mg 2.41, Mg 2.41, Mg 3.17", "other_bonds_changed": {"made": {"Mg–Br(Y)": 2, "Mg–O": 6}, "parted": {"Mg–O": 2}}, "gap_at_Γ_eV": {"r²SCAN+rVV10": 4.14, "PBE0-D3(BJ)": 5.86}}, "atoms_about_M_in_the_products_Å": "Si(M) 0.00 0.00 0.00; O 0.19 -0.87 1.33; O 0.00 1.52 0.60; O -1.23 -0.08 -1.10; O(X) 1.47 0.11 -0.91; H(H) 1.43 -0.55 -1.62; Mg 1.37 2.36 -0.53; Br(Y) 0.28 -2.72 -0.89; Mg 0.41 1.09 2.67; Mg 0.89 -2.84 1.44; Mg 3.69 0.30 -0.91; O -1.95 -2.47 -2.50; O 3.15 2.22 -1.34; O 0.36 -1.51 -3.80; O 3.55 -2.06 -0.89; O 2.94 -1.13 -3.14; Si 1.77 -0.90 -4.28; Mg 0.36 -3.51 -3.17; Si 3.44 -2.56 -2.49", "rates": {"25 °C": {"free_energy_of_reaction_eV": 2.06}, "400 °C": {"free_energy_of_reaction_eV": 2.65}, "900 °C": {"free_energy_of_reaction_eV": 3.41}}}, "doubts": ["Some of these results are doubtful; see the notes after them."], "notes_on_the_results": {"doubts": ["With the gas taken from the path's start, the film relaxes to a form 0.11 eV over its first, so energies over the bare film may be too high by as much."]}}, {"cell": 1, "atoms_M_and_X": [97, 29], "chosen_for": "a low top", "outcome": "The path has one saddle. The barrier counts from another minimum of the molecule's, which lies 0.27 eV under the path's start. The molecule rests on another atom than M, and the barrier includes its move from there, where it may split more easily. With the rest of the film held, the reacting atoms have no unstable vibration at the top, so their softest stands in for it, and any rate is rougher.", "over_the_free_gas_and_the_bare_film_eV": {"before the top": {"r²SCAN+rVV10": 0.93, "r²SCAN": 1.32, "rev-vdW-DF2": 1.22, "PBE0-D3(BJ)": 0.78}, "top": {"r²SCAN+rVV10": 1.89, "r²SCAN": 2.31, "rev-vdW-DF2": 1.93, "PBE0-D3(BJ)": 1.78}, "products": {"r²SCAN+rVV10": 1.8, "r²SCAN": 2.21, "rev-vdW-DF2": 1.86, "PBE0-D3(BJ)": 1.64}}, "barrier_eV": {"r²SCAN+rVV10": 0.96, "r²SCAN": 0.99, "rev-vdW-DF2": 0.71, "PBE0-D3(BJ)": 0.99}, "r²SCAN+rVV10": {"zero-point_energies_to_add_eV": {"before the top": 0.08, "top": 0.12, "products": 0.15}, "bare_film": {"M's_neighbours_Å": "O 1.60, O 1.61, O 1.64, O 1.64", "X's_neighbours_Å": "Si 1.64, Si 1.68, Mg 2.36", "angles_at_X_from_M_degrees": [124, 130], "distances_Å": {"M–X": 1.64}, "Bader_charges": {"M": 3.24, "X": -1.66}, "gap_at_Γ_eV": {"r²SCAN+rVV10": 4.46, "PBE0-D3(BJ)": 6.43}}, "before the top": {"distances_Å": {"M–X": 1.66, "M–Y": 3.15, "Y–H": 1.74, "X–H": 4.53}, "Bader_charges": {"M": 3.24, "X": -1.67, "Y": -0.63, "H": 0.55}, "Y's_neighbours_Å": "H 1.74, Mg 2.56", "other_bonds_changed": {"made": {"Mg–O": 2, "Mg–Br(Y)": 1}, "parted": {"Mg–O": 1}}, "gap_at_Γ_eV": {"r²SCAN+rVV10": 4.47, "PBE0-D3(BJ)": 6.25}}, "top": {"distances_Å": {"M–X": 1.89, "M–Y": 2.49, "Y–H": 1.95, "X–H": 1.02}, "Bader_charges": {"M": 3.15, "X": -1.55, "Y": -0.65, "H": 0.61}, "other_bonds_changed": {"made": {"Mg–Br(Y)": 1}}, "gap_at_Γ_eV": {"r²SCAN+rVV10": 4.08, "PBE0-D3(BJ)": 5.93}}, "products": {"distances_Å": {"M–X": 2.3, "M–Y": 2.26, "Y–H": 2.11, "X–H": 0.99}, "Bader_charges": {"M": 3.09, "X": -1.5, "Y": -0.65, "H": 0.62}, "Y's_neighbours_Å": "Si 2.26", "other_bonds_changed": {"made": {"Mg–O": 1}, "parted": {"Mg–O": 1}}, "gap_at_Γ_eV": {"r²SCAN+rVV10": 4.41, "PBE0-D3(BJ)": 6.3}}, "atoms_about_M_at_the_top_Å": "Si(M) 0.00 0.00 0.00; O -1.17 -1.12 0.04; O -0.47 0.87 1.30; O -0.20 0.97 -1.30; O(X) 1.22 -1.33 -0.55; H(H) 2.04 -0.73 -0.48; Br(Y) 2.25 0.98 0.44; Mg -2.69 -0.25 0.92; Si -0.34 0.41 -2.86; Mg -1.26 -2.90 -0.73; Si 1.62 -2.85 0.26; O 1.11 -0.10 -3.28; O 2.24 -2.36 1.64; O 0.31 -3.70 0.37; Mg 1.61 -1.94 -2.76; O -0.11 -3.05 -2.46; O 2.72 -3.25 -0.89; O 3.72 -1.29 -2.14; Si 4.18 -2.53 -1.15; O 5.07 0.50 0.47; Mg 4.80 1.83 -0.77; O 4.06 3.18 0.86", "rates": {"25 °C": {"log10_prefactor_per_s": 11.8, "log10_rate_once_there_per_s": -4.5, "log10_rate_at_1_bar_per_s": -29.4, "its_range_over_the_methods": [-36.5, -27.5], "free_energy_of_reaction_eV": 2.42}, "400 °C": {"log10_prefactor_per_s": 12.3, "log10_rate_once_there_per_s": 5.1, "log10_rate_at_1_bar_per_s": -10.6, "its_range_over_the_methods": [-13.8, -9.8], "free_energy_of_reaction_eV": 3.03}, "900 °C": {"log10_prefactor_per_s": 12.5, "log10_rate_once_there_per_s": 8.3, "log10_rate_at_1_bar_per_s": -4.1, "its_range_over_the_methods": [-5.9, -3.6], "free_energy_of_reaction_eV": 3.81}}}}, {"cell": 2, "atoms_M_and_X": [91, 66], "chosen_for": "being typical", "outcome": "By the potential, the molecule splits at another bond first, so only these products are given, as DFT relaxed them from the potential's.", "over_the_free_gas_and_the_bare_film_eV": {"products": {"r²SCAN+rVV10": 1.29, "r²SCAN": 1.66, "rev-vdW-DF2": 1.43, "PBE0-D3(BJ)": 1.04}}, "r²SCAN+rVV10": {"zero-point_energies_to_add_eV": {"products": 0.15}, "film_relaxed_lower_by_eV": 0.19, "bare_film": {"M's_neighbours_Å": "O 1.61, O 1.63, O 1.64, O 1.64", "X's_neighbours_Å": "Si 1.61, Mg 1.89, Mg 2.01", "angles_at_X_from_M_degrees": [112, 125], "distances_Å": {"M–X": 1.61}, "Bader_charges": {"M": 3.22, "X": -1.63}, "gap_at_Γ_eV": {"r²SCAN+rVV10": 3.96, "PBE0-D3(BJ)": 5.89}}, "products": {"distances_Å": {"M–X": 4.45, "M–Y": 2.2, "Y–H": 6.09, "X–H": 0.97}, "Bader_charges": {"M": 3.13, "X": -1.44, "Y": -0.76, "H": 0.61}, "Y's_neighbours_Å": "Si 2.20, Mg 2.40, Mg 3.02", "other_bonds_changed": {"made": {"Mg–O": 1, "Mg–Br(Y)": 2, "Mg–O(X)": 1}, "parted": {"Mg–O": 4, "Mg–O(X)": 1}}, "gap_at_Γ_eV": {"r²SCAN+rVV10": 4.54, "PBE0-D3(BJ)": 6.46}}, "atoms_about_M_in_the_products_Å": "Si(M) 0.00 0.00 0.00; O -1.19 -1.06 0.09; O 1.51 -0.46 0.29; O -0.23 0.89 -1.33; Br(Y) -0.70 1.14 1.75; Si 0.27 0.39 -2.85; Mg -1.86 -1.48 -1.70; Mg 1.54 2.01 1.91; O 1.58 2.77 0.10; O -2.12 -1.21 2.87; Mg 0.25 3.83 -0.82; Mg 2.52 2.08 -2.53; O -0.36 1.43 -3.90; O -3.30 2.01 2.04; O(X) 1.18 3.52 -2.46; O -1.43 3.95 1.59; O -0.51 0.23 4.52; H(H) 1.19 4.06 -3.26; O 3.33 2.34 -4.28; Si 2.58 2.99 -5.53; O 1.72 4.33 -5.11", "rates": {"25 °C": {"free_energy_of_reaction_eV": 1.91}, "400 °C": {"free_energy_of_reaction_eV": 2.51}, "900 °C": {"free_energy_of_reaction_eV": 3.27}}}}, {"cell": 2, "atoms_M_and_X": [97, 56], "chosen_for": "a low top and low products", "outcome": "By DFT, the molecule splits at another bond first, so only these products are given, as DFT relaxed them from the potential's. M and X stay bonded in the products.", "over_the_free_gas_and_the_bare_film_eV": {"products": {"r²SCAN+rVV10": 0.47, "r²SCAN": 0.85, "rev-vdW-DF2": 0.65, "PBE0-D3(BJ)": 0.31}}, "r²SCAN+rVV10": {"zero-point_energies_to_add_eV": {"products": 0.16}, "film_relaxed_lower_by_eV": 0.31, "bare_film": {"M's_neighbours_Å": "O 1.56, O 1.64, O 1.66, O 1.69", "X's_neighbours_Å": "Si 1.66, Mg 1.97, Mg 2.04", "angles_at_X_from_M_degrees": [93, 115], "distances_Å": {"M–X": 1.66}, "Bader_charges": {"M": 3.2, "X": -1.64}, "gap_at_Γ_eV": {"r²SCAN+rVV10": 3.97, "PBE0-D3(BJ)": 5.9}}, "products": {"distances_Å": {"M–X": 1.75, "M–Y": 2.48, "Y–H": 3.35, "X–H": 0.97}, "Bader_charges": {"M": 3.11, "X": -1.47, "Y": -0.75, "H": 0.66}, "Y's_neighbours_Å": "Si 2.48, Mg 2.71, Mg 2.72", "other_bonds_changed": {"made": {"Mg–O": 10, "Mg–Br(Y)": 2, "Mg–O(X)": 1}, "parted": {"Mg–O": 5, "Mg–O(X)": 2}}, "gap_at_Γ_eV": {"r²SCAN+rVV10": 4.06, "PBE0-D3(BJ)": 6.0}}, "atoms_about_M_in_the_products_Å": "Si(M) 0.00 0.00 0.00; O 0.41 1.52 -0.04; O -0.64 -0.24 1.54; O(X) 0.83 -0.36 -1.50; O 0.15 -1.90 0.04; H(H) 1.07 0.48 -1.92; Br(Y) -2.16 0.01 -1.21; Mg -0.41 -1.86 -2.12; Mg -2.75 0.18 1.43; Si 1.46 -2.76 -0.41; O 1.47 -3.00 -2.01; O 0.00 -1.43 -3.93; O 0.18 2.65 -3.73", "rates": {"25 °C": {"free_energy_of_reaction_eV": 1.08}, "400 °C": {"free_energy_of_reaction_eV": 1.65}, "900 °C": {"free_energy_of_reaction_eV": 2.39}}}}, {"cell": 2, "atoms_M_and_X": [107, 45], "chosen_for": "being typical", "outcome": "Once put beside the bond, the molecule falls apart with no barrier. It was let go from a structure that the potential had relaxed with the molecule held together, which is no minimum, and which r²SCAN+rVV10 at 400 eV puts about 3.5 eV over the free gas.", "over_the_free_gas_and_the_bare_film_eV": {"products": {"r²SCAN+rVV10": 1.38, "r²SCAN": 1.76, "rev-vdW-DF2": 1.65, "PBE0-D3(BJ)": 1.12}}, "r²SCAN+rVV10": {"zero-point_energies_to_add_eV": {"products": 0.16}, "bare_film": {"M's_neighbours_Å": "O 1.61, O 1.61, O 1.64, O 1.73", "X's_neighbours_Å": "Si 1.65, Si 1.73, Mg 2.21", "angles_at_X_from_M_degrees": [120, 132], "distances_Å": {"M–X": 1.73}, "Bader_charges": {"M": 3.22, "X": -1.65}, "gap_at_Γ_eV": {"r²SCAN+rVV10": 4.24, "PBE0-D3(BJ)": 6.18}}, "products": {"distances_Å": {"M–X": 3.22, "M–Y": 2.29, "Y–H": 1.98, "X–H": 0.97}, "Bader_charges": {"M": 3.12, "X": -1.52, "Y": -0.75, "H": 0.67}, "Y's_neighbours_Å": "Si 2.29, Mg 2.70, Mg 2.95, Mg 2.98", "other_bonds_changed": {"made": {"Mg–Br(Y)": 3, "Mg–O": 1}, "parted": {"Mg–O": 1}}, "gap_at_Γ_eV": {"r²SCAN+rVV10": 4.29, "PBE0-D3(BJ)": 6.23}}, "atoms_about_M_in_the_products_Å": "Si(M) 0.00 0.00 0.00; O -1.04 -1.19 0.13; O 1.31 -0.30 -0.85; O 0.03 0.60 1.49; Br(Y) -0.82 1.90 -0.98; Mg -0.54 -1.17 2.26; O 1.53 -1.89 1.43; H(H) -0.86 0.75 -2.60; Mg -0.80 2.46 1.66; O(X) -1.06 -0.09 -3.04; O -0.05 -2.50 -2.70; Mg 1.55 3.39 0.02; O -2.80 -2.02 -1.99; Si -2.52 -0.85 -3.02; O -0.09 4.17 0.73; O 0.59 2.02 -3.73; Mg -0.03 -1.16 -4.33; O -3.75 2.41 -1.25; O -3.65 0.31 -2.87; O -1.80 3.13 -3.56; Mg -0.72 4.41 -2.51; O -2.20 -1.49 -4.53; Si -0.67 2.59 -4.61; O -1.27 1.39 -5.55", "rates": {"25 °C": {"free_energy_of_reaction_eV": 2.01}, "400 °C": {"free_energy_of_reaction_eV": 2.62}, "900 °C": {"free_energy_of_reaction_eV": 3.4}}}}, {"cell": 3, "atoms_M_and_X": [93, 79], "chosen_for": "a low top", "outcome": "The path has 2 saddles. The molecule rests on another atom than M, and the barrier includes its move from there, where it may split more easily. With the final settings and zero-point energies next to no barrier is left, so it has no rate.", "over_the_free_gas_and_the_bare_film_eV": {"before the top": {"r²SCAN+rVV10": 1.02, "r²SCAN": 1.43, "rev-vdW-DF2": 1.17, "PBE0-D3(BJ)": 0.9}, "top": {"r²SCAN+rVV10": 1.06, "r²SCAN": 1.46, "rev-vdW-DF2": 1.21, "PBE0-D3(BJ)": 0.95}, "products": {"r²SCAN+rVV10": 0.85, "r²SCAN": 1.23, "rev-vdW-DF2": 1.11, "PBE0-D3(BJ)": 0.69}}, "barrier_eV": {"r²SCAN+rVV10": 0.04, "r²SCAN": 0.04, "rev-vdW-DF2": 0.04, "PBE0-D3(BJ)": 0.04}, "r²SCAN+rVV10": {"zero-point_energies_to_add_eV": {"before the top": 0.07, "top": 0.05, "products": 0.16}, "top's_imaginary_wavenumber_with_the_rest_of_the_film_held_per_cm": 164, "each_step's_start,_saddle_and_end_over_the_path's_start,_at_the_search's_settings,_eV": [[0.0, 0.04, -0.42], [-0.33, -0.03, -0.16]], "bare_film": {"M's_neighbours_Å": "O 1.60, O 1.64, O 1.66, O 1.66", "X's_neighbours_Å": "Si 1.64, Mg 1.93, Mg 2.09", "angles_at_X_from_M_degrees": [116, 134], "distances_Å": {"M–X": 1.64}, "Bader_charges": {"M": 3.23, "X": -1.64}, "gap_at_Γ_eV": {"r²SCAN+rVV10": 4.24, "PBE0-D3(BJ)": 6.2}}, "before the top": {"distances_Å": {"M–X": 1.63, "M–Y": 3.34, "Y–H": 1.45, "X–H": 2.63}, "Bader_charges": {"M": 3.23, "X": -1.64, "Y": -0.21, "H": 0.19}, "Y's_neighbours_Å": "H 1.45, Mg 2.70", "other_bonds_changed": {"made": {"Mg–Br(Y)": 1, "Mg–O": 1}, "parted": {"Mg–O": 1}}, "gap_at_Γ_eV": {"r²SCAN+rVV10": 4.37, "PBE0-D3(BJ)": 6.26}}, "top": {"distances_Å": {"M–X": 1.64, "M–Y": 3.34, "Y–H": 1.44, "X–H": 2.02}, "Bader_charges": {"M": 3.23, "X": -1.63, "Y": -0.18, "H": 0.15}, "other_bonds_changed": {"made": {"Mg–Br(Y)": 1, "Mg–O": 1}, "parted": {"Mg–O": 2}}, "gap_at_Γ_eV": {"r²SCAN+rVV10": 4.32, "PBE0-D3(BJ)": 6.26}}, "products": {"distances_Å": {"M–X": 2.91, "M–Y": 2.29, "Y–H": 2.28, "X–H": 0.97}, "Bader_charges": {"M": 3.1, "X": -1.42, "Y": -0.71, "H": 0.59}, "Y's_neighbours_Å": "Si 2.29, Mg 3.07, Mg 3.14", "other_bonds_changed": {"made": {"Mg–O": 1}}, "gap_at_Γ_eV": {"r²SCAN+rVV10": 4.24, "PBE0-D3(BJ)": 6.19}}, "atoms_about_M_at_the_top_Å": "Si(M) 0.00 0.00 0.00; O -1.35 -0.68 -0.58; O(X) 0.51 1.48 -0.48; O 1.19 -1.12 -0.25; O -0.10 0.24 1.64; H(H) -1.27 2.20 -1.11; Si 0.90 1.31 2.42; Mg 1.93 1.58 -1.80; Mg -3.13 0.34 -0.68; Br(Y) -1.51 1.70 -2.44; O -2.90 1.40 0.92; O 0.62 2.82 1.99; Mg 0.56 3.51 0.15; O 3.32 1.69 -0.38; O -1.25 4.37 0.11; O -2.17 1.34 -5.04; O -3.80 2.94 -3.66; Si -2.73 2.86 -4.86", "rates": {"25 °C": {"free_energy_of_reaction_eV": 1.46}, "400 °C": {"free_energy_of_reaction_eV": 2.03}, "900 °C": {"free_energy_of_reaction_eV": 2.77}}}, "doubts": ["Some of these results are doubtful; see the notes after them."], "notes_on_the_results": {"doubts": ["The path's stretches weren't all joined by saddles' own descents, so it may have a further hump."]}}], "run_times": ["r²SCAN+rVV10 relaxation of the film alone, in VASP, 3 runs (110 atoms): 172 to 231 s each on 16 vCPUs (AMD EPYC).", "a search for the reaction's paths with the learned potential PET-MAD and D3(BJ), 3 runs (112 atoms): 6,770 to 8,798 s each on 8 vCPUs (Intel Xeon).", "r²SCAN+rVV10 search for the saddle and its two sides, in VASP, with the learned potential PET-MAD choosing the steps, 5 runs (112 atoms): 536 to 5,224 s each on 16 vCPUs (AMD EPYC, Intel Xeon).", "r²SCAN+rVV10 relaxation of the products, in VASP, with the learned potential PET-MAD choosing the steps, 6 runs (112 atoms): 120 to 357 s each on 16 vCPUs (AMD EPYC, Intel Xeon).", "single points in r²SCAN+rVV10, then rev-vdW-DF2, then r²SCAN, then PBE0-D3(BJ), in VASP, 16 runs (2 to 112 atoms): 338 to 1,658 s each on 16 vCPUs (AMD EPYC, Intel Xeon).", "r²SCAN+rVV10 vibrations of the reacting atoms, by finite differences, in VASP, 16 runs (110 to 112 atoms): 508 to 2,287 s each on 16 vCPUs (AMD EPYC, Intel Xeon).", "r²SCAN+rVV10 single points with no spin, opposed spins and as a triplet, in VASP, 8 runs (112 atoms): 515 to 1,587 s each on 16 vCPUs (AMD EPYC, Intel Xeon).", "r²SCAN+rVV10 relaxation of the film once the gas is taken out, in VASP, with the learned potential PET-MAD choosing the steps, 6 runs (110 atoms): 352 to 915 s each on 16 vCPUs (AMD EPYC, Intel Xeon).", "r²SCAN+rVV10 relaxation and vibrations of the free gas, in VASP (2 atoms): 370 s on 16 vCPUs (AMD EPYC)."]}